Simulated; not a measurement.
{"formula": "HgInAlTe2Se2", "space_group": "P1", "property": "refractive index and optical absorption", "method": {"name": "r²SCAN+rVV10 by independent particles, moved to HSE06's gap, without excitons, local fields, phonons or spin–orbit coupling", "program": "dft", "known_error": "In our tests on 54 crystals with direct gaps over 1.2 eV, it missed the refractive index measured below the gap by 3% on average, while Abbe numbers were about a quarter too high, and absorption near the edge was often only half the measured."}, "notes": ["If p, d or f levels of Hg and Te form a band edge, spin–orbit coupling mixes them, which can shrink the spread between polarisations.", "The onsets share the error of HSE06's gap. In our tests on 150 semiconductors to which it gave 1 to 4 eV, HSE06 missed the measured gap by 0.3 eV on average, and was up to about 1 eV too narrow in ionic ones.", "The remaining notes are on the crystal's structure and ground state.", "The gap in r²SCAN+rVV10 is typically 20 to 30% too narrow, by our tests.", "With spin–orbit coupling a gap in r²SCAN+rVV10 is usually too narrow, so it needn't be nearer the real one than the gap without."], "caution": "Some of these results are doubtful; see the notes after them.", "values": {"refractive_index_at_long_wavelengths": 2.83, "electronic_permittivity": 8.02, "refractive_index_at_589_nm": 3.32, "refractive_index_at_589_nm_by_polarisation": {"at 63° from c": 3.23, "at 21° from a": 3.34, "at 20° from b": 3.39}, "birefringence_at_long_wavelengths": 0.123, "birefringence_at_589_nm": 0.157, "abbe_number": null, "onset_of_direct_absorption_at_1_per_μm_eV": 1.81, "onset_above_band_gap_eV": 0.14, "onset_of_direct_absorption_at_10_per_μm_eV": 2.58, "direct_absorption_at_589_nm_per_μm": 3.0, "efficiency_of_an_ideal_solar_cell_0.5_μm_thick_by_direct_absorption_percent": 24.9}, "structure": {"cell": {"a": 5.911, "b": 6.021, "c": 7.205, "alpha": 113.62, "beta": 113.62, "gamma": 90.2}, "sites": [["Hg", "1a", 0, 0, 0], ["In", "1a", 0.2659, 0.7479, 0.4959], ["Al", "1a", 0.4945, 0.5206, 0.9917], ["Te", "1a", 0.0979, 0.1599, 0.7194], ["Te", "1a", 0.834, 0.3778, 0.2676], ["Se", "1a", 0.4127, 0.8757, 0.248], ["Se", "1a", 0.6249, 0.5919, 0.742]], "relaxed_in": "r²SCAN+rVV10", "starting_structure": "a calculated one from the Open Quantum Materials Database"}, "ground_state": {"method": "r²SCAN+rVV10", "program": "dft", "energy_above_hull_meV_per_atom": 48, "magnetic_order": "none"}, "notes_on_the_results": {"notes": ["Every transition is moved up by 0.39 eV, which makes the least direct gap 1.66 eV, as in HSE06. That is also its band gap.", "The transition across r²SCAN+rVV10's least direct gap, at Γ, is allowed: its Kane energy 2|p|²/m is 3.24 eV, as a mean over polarisations.", "Some polarisation reaches 1 per μm at 1.69 eV, and at 2.10 eV all of them do, a spread of 0.41 eV. The first polarisation lies at 47° from c and the last at 53° from b, 89° apart.", "Up to 9 eV, the mean ε₂, smoothed by 0.1 eV, has peaks of 9.7 at 3.2 eV, 9.0 at 4.3 eV and 10 at 5.6 eV.", "Light of 589 nm lies above the direct gap, so the index there is the real part of a complex one, which we haven't tested and which can change fast with the wavelength. The mean index rises by 0.4105 from 656 to 486 nm, for an Abbe number of 5.7, which doesn't count, since the crystal absorbs at or near those wavelengths.", "Sunlight (AM1.5G) offers 23.6 mA/cm² above the band gap of 1.66 eV, of which a film 500 nm thick on a mirror, with no reflection at its front, absorbs 19.9. With only the radiative loss of a perfect absorber with that gap, a film's efficiency would be 24.9%.", "Spin–orbit coupling, which is left out, narrows the least direct gap by 0.14 eV, and may move the onsets by as much."]}, "run_times": {"this_property": ["HSE06 single point with band energies (7 atoms, 100 k-points, bands at 4 k-points): 65 s on 16 vCPUs (Intel Xeon).", "r²SCAN+rVV10 single point with independent-particle optics (7 atoms, 96 k-points, 48-point k-mesh for the optics, 88 bands, k·p interpolation between the k-points): 72 s on 4 vCPUs (Intel Xeon).", "r²SCAN+rVV10 single point with independent-particle optics (7 atoms, 96 k-points, 1 k-point for the optics, 12 empty bands): 63 s on 4 vCPUs (Intel Xeon).", "Together these used 26 vCPU-minutes."]}}